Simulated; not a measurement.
{"formula": "LiCrSi2O6", "space_group": "P2_1/c", "property": "electric field gradients and quadrupole couplings", "method": {"name": "r²SCAN+U (U = 1 eV on Cr)", "program": "dft", "known_error": "In our tests on 74 crystals, none a known magnet or with a U, 83 quadrupole couplings lay typically 10% from the measured ones, but small ones can be far off, and in four salts with nearly degenerate d orbitals Fe's Mössbauer splittings were mostly 1.6 to 3 times too large."}, "notes": ["The gradients are for atoms at rest. Vzz is the tensor's principal value of largest size. A coupling is the size of eQVzz/h, for the isotope's tabulated quadrupole moment Q (Stone, IAEA, INDC(NDS)-0833, 2021). A site's number counts its element's sites in the structure's order.", "The gradients are those of the magnetic state, whose order, uneven filling of the orbitals or slight distortion can give a site a gradient or an asymmetry that the structure's symmetry forbids. Where it makes a site's atoms differ, the largest is given. An NQR line leaves out the hyperfine field of that order, which would split it.", "The remaining notes are on the crystal's structure and ground state.", "In our tests on oxides, the gap in r²SCAN with a U missed measured ones by 0.5 eV on average, and was about as often too wide as too narrow.", "r²SCAN+U can choose the wrong magnetic order, or give one to a crystal that really has none."], "caution": "Some of these results are doubtful; see the notes after them.", "structure": {"cell": {"a": 9.194, "b": 8.604, "c": 5.235, "beta": 102.49}, "sites": [["Li", "4e", 0.2497, 0.008, 0.0176], ["Cr", "4e", 0.2502, 0.6574, 0.0193], ["Si", "4e", 0.05, 0.159, 0.2723], ["Si", "4e", 0.4484, 0.1598, 0.6954], ["O", "4e", 0.1099, 0.2298, 0.0246], ["O", "4e", 0.1177, 0.5119, 0.8083], ["O", "4e", 0.133, 0.6663, 0.2991], ["O", "4e", 0.368, 0.6651, 0.7376], ["O", "4e", 0.3741, 0.5039, 0.2342], ["O", "4e", 0.394, 0.217, 0.3931]], "relaxed_in": "r²SCAN+U (U = 1 eV on Cr)", "starting_structure": "a calculated one from the Materials Project"}, "values": {"sites": {"Li": {"Vzz_1e21_V_per_m2": -0.117, "asymmetry": 0.46, "Vzz_axis": "towards a neighbouring O", "isotope": "7Li", "quadrupole_coupling_size_MHz": 0.113, "highest_NQR_line_MHz": 0.059}, "Cr": {"Vzz_1e21_V_per_m2": 1.04, "asymmetry": 0.2, "isotope": "53Cr", "quadrupole_coupling_size_MHz": 3.77, "highest_NQR_line_MHz": 1.9}, "Si1": {"Vzz_1e21_V_per_m2": -2.54, "asymmetry": 0.35}, "Si2": {"Vzz_1e21_V_per_m2": -2.75, "asymmetry": 0.45}, "O1": {"Vzz_1e21_V_per_m2": 8.22, "asymmetry": 0.42, "isotope": "17O", "quadrupole_coupling_size_MHz": 5.09, "highest_NQR_line_MHz": 1.48}, "O2": {"Vzz_1e21_V_per_m2": 7.3, "asymmetry": 0.1, "isotope": "17O", "quadrupole_coupling_size_MHz": 4.52, "highest_NQR_line_MHz": 1.35}, "O3": {"Vzz_1e21_V_per_m2": -5.7, "asymmetry": 0.78, "isotope": "17O", "quadrupole_coupling_size_MHz": 3.53, "highest_NQR_line_MHz": 0.968}, "O4": {"Vzz_1e21_V_per_m2": -5.59, "asymmetry": 0.84, "isotope": "17O", "quadrupole_coupling_size_MHz": 3.46, "highest_NQR_line_MHz": 0.939}, "O5": {"Vzz_1e21_V_per_m2": 6.81, "asymmetry": 0.35, "isotope": "17O", "quadrupole_coupling_size_MHz": 4.22, "highest_NQR_line_MHz": 1.24}, "O6": {"Vzz_1e21_V_per_m2": 8.51, "asymmetry": 0.38, "isotope": "17O", "quadrupole_coupling_size_MHz": 5.27, "highest_NQR_line_MHz": 1.54}}}, "ground_state": {"method": "r²SCAN+U", "program": "dft", "energy_above_hull_meV_per_atom": 0, "magnetic_order": "antiferromagnetic"}, "notes_on_the_results": {"notes": ["Where the asymmetry is near 1, Vzz's sign and axis say little."]}, "run_times": {"this_property": ["r²SCAN+U single point with electric field gradients (40 atoms, 112 k-points, spin-polarised): 83 s on 16 vCPUs (AMD EPYC)."]}}